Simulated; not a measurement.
{"formula": "C9H6FeO8", "space_group": "P-1", "property": "band gap", "method": {"name": "HSE06, without phonons or spin–orbit coupling, but for the values that name the coupling", "program": "dft", "known_error": ""}, "notes": ["If this gap lies between the filled and the empty d levels of Fe, HSE06 may overstate it, since in pyrite it sets such levels over 1 eV farther apart than GW does (Zhang and Jiang, 2021, Front. Chem. 9, 747972).", "Coordinates of k are in the reciprocal axes of the conventional cell."], "structure": {"cell": {"a": 6.255, "b": 8.768, "c": 10.571, "alpha": 86.94, "beta": 89.04, "gamma": 68.75}, "sites": [["Fe", "2i", 0.159, 0.2203, 0.321], ["H", "2i", 0.0518, 0.8096, 0.0674], ["H", "2i", 0.1286, 0.1616, 0.7961], ["H", "2i", 0.2064, 0.0139, 0.9265], ["H", "2i", 0.401, 0.5658, 0.1118], ["H", "2i", 0.4478, 0.5921, 0.2765], ["H", "2i", 0.4895, 0.2852, 0.8438], ["C", "2i", -0.002, 0.7896, 0.5363], ["C", "2i", 0.0459, 0.8825, 0.7553], ["C", "2i", 0.0641, 0.1008, 0.8719], ["C", "2i", 0.0898, 0.5544, 0.7143], ["C", "2i", 0.2488, 0.5262, 0.8322], ["C", "2i", 0.2597, 0.2362, 0.161], ["C", "2i", 0.3244, 0.3249, 0.3921], ["C", "2i", 0.3807, 0.0223, 0.3498], ["C", "2i", 0.4891, 0.4083, 0.8201], ["O", "2i", 0.072, 0.9831, 0.1817], ["O", "2i", 0.0979, 0.8025, 0.4479], ["O", "2i", 0.11, 0.4344, 0.6579], ["O", "2i", 0.1629, 0.5862, 0.9296], ["O", "2i", 0.2531, 0.834, 0.7462], ["O", "2i", 0.3427, 0.2315, 0.0639], ["O", "2i", 0.4249, 0.3914, 0.4391], ["O", "2i", 0.4749, 0.1005, 0.63]], "relaxed_in": "r²SCAN+rVV10", "starting_structure": "a measured one from the Crystallography Open Database"}, "values": {"band_gap_eV": 3.66, "gap_type": "indirect", "valence_top_at": "Γ", "conduction_bottom_at": "zone-boundary point k = (0.5, 0.5, 0)", "least_direct_gap_eV": 3.69, "least_direct_gap_at": "zone-boundary point k = (0.5, 0.5, 0.5)", "band_gap_with_spin_orbit_eV": 3.66}, "ground_state": {"method": "r²SCAN+rVV10", "program": "dft", "energy_above_hull_meV_per_atom": 334, "band_gap_eV": 2.52, "magnetic_order": "none"}, "notes_on_the_results": {"notes": ["Spin–orbit coupling doesn't change the gap in r²SCAN on this structure, and so is taken not to change HSE06's."]}, "run_times": {"this_property": ["HSE06 single point with band energies (48 atoms, 24 k-points, bands at 6 k-points): 47 s on 32 vCPUs (Intel Xeon).", "r²SCAN single point, 2 runs (48 atoms): 8 s (24 k-points) and 19 s (80 k-points) on 16 vCPUs (AMD EPYC).", "r²SCAN single point with band energies, 3 runs (48 atoms, 24 k-points): from 7 s (bands at 15 k-points) to 12 s (bands at 40 k-points) on 16 vCPUs (AMD EPYC), summing to 29 s.", "r²SCAN+SOC single point with band energies (48 atoms, 24 k-points, with a search for the band edges over many further k-points): 23 s on 16 vCPUs (AMD EPYC).", "Together these used 46 vCPU-minutes.", "Of these, the runs added for a study of the band edges with spin–orbit coupling (methods run: r²SCAN, r²SCAN+SOC) used 21 vCPU-minutes.", "A calculation may also rest on runs that weren't added for it."]}}